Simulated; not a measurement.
{"formula": "LaRhTeO6", "space_group": "P-31c", "property": "infrared spectrum", "method": {"name": "r²SCAN, from the harmonic vibrations at Γ and the Born charges", "program": "dft", "known_error": "In our tests of r²SCAN on 200 measured infrared and Raman lines of 41 crystals, half of the frequencies were within 1.6% and nine in ten within 7%, soft ones worst, but no intensity was compared with a measurement."}, "notes": ["By symmetry, the optical modes are 3A1g + 8Eg, seen in Raman spectra alone; 5A2u + 9Eu, seen in infrared spectra alone; and 4A1u + 5A2g, seen in neither.", "Only a few kinds of bond are examined in naming a mode's motion, so it may also stretch others.", "The lines are at their harmonic, transverse frequencies. Stability away from Γ wasn't calculated. Intensities are areas, averaged over directions and for a mole of the formula as it's written. A relative one has the largest as 100, and is null where symmetry forbids the line. Brackets give the direction of the field that is absorbed. Only the main shares of the kinetic energy are given.", "The values leave out spin–orbit coupling.", "The remaining notes are on the crystal's structure and ground state.", "In our tests on compounds of Rh, Ir, Pd, Pt or Au with oxygen or a halogen, the gap in r²SCAN was typically 30 to 50% narrower than HSE06's, which may itself be too wide."], "values": {"infrared_active_lines": 14, "strongest_line_cm-1": 467, "its_intensity_km_per_mol": 2603, "total_intensity_km_per_mol": 6078, "highest_polar_longitudinal_frequency_cm-1": 698, "lines": [{"frequency_cm-1": 80, "symmetry": "Eg", "relative_intensity": null, "raman_active": true, "kinetic_energy": "Te 38%, Rh 33%, O 29%"}, {"frequency_cm-1": 96, "symmetry": "Eu (⊥ c)", "relative_intensity": 0, "raman_active": false, "kinetic_energy": "La 98%"}, {"frequency_cm-1": 119, "symmetry": "A2g", "relative_intensity": null, "raman_active": false, "kinetic_energy": "Te 36%, O 33%, Rh 31%"}, {"frequency_cm-1": 122, "symmetry": "Eu (⊥ c)", "relative_intensity": 14, "raman_active": false, "kinetic_energy": "La 70%"}, {"frequency_cm-1": 130, "symmetry": "A2u (∥ c)", "relative_intensity": 10, "raman_active": false, "kinetic_energy": "La 56%, O 29%"}, {"frequency_cm-1": 186, "symmetry": "A1u", "relative_intensity": null, "raman_active": false, "kinetic_energy": "La 98%"}, {"frequency_cm-1": 202, "symmetry": "A2u (∥ c)", "relative_intensity": 1, "raman_active": false, "kinetic_energy": "Rh 44%, Te 34%, O 22%"}, {"frequency_cm-1": 204, "symmetry": "A2g", "relative_intensity": null, "raman_active": false, "kinetic_energy": "Rh 52%, Te 39%"}, {"frequency_cm-1": 208, "symmetry": "Eu (⊥ c)", "relative_intensity": 1, "raman_active": false, "kinetic_energy": "O 97%"}, {"frequency_cm-1": 232, "symmetry": "Eg", "relative_intensity": null, "raman_active": true, "kinetic_energy": "O 94%"}, {"frequency_cm-1": 256, "symmetry": "A2u (∥ c)", "relative_intensity": 4, "raman_active": false, "kinetic_energy": "O 62%, Te 24%"}, {"frequency_cm-1": 280, "symmetry": "A2g", "relative_intensity": null, "raman_active": false, "kinetic_energy": "O 83%"}, {"frequency_cm-1": 317, "symmetry": "Eu (⊥ c)", "relative_intensity": 15, "raman_active": false, "kinetic_energy": "Te 45%, O 39%"}, {"frequency_cm-1": 319, "symmetry": "Eg", "relative_intensity": null, "raman_active": true, "kinetic_energy": "Te 49%, Rh 27%, O 24%"}, {"frequency_cm-1": 322, "symmetry": "A1u", "relative_intensity": null, "raman_active": false, "kinetic_energy": "O 100%"}, {"frequency_cm-1": 323, "symmetry": "Eu (⊥ c)", "relative_intensity": 0, "raman_active": false, "kinetic_energy": "O 59%, Rh 35%"}, {"frequency_cm-1": 335, "symmetry": "Eg", "relative_intensity": null, "raman_active": true, "kinetic_energy": "O 78%, Rh 22%"}, {"frequency_cm-1": 343, "symmetry": "A1g", "relative_intensity": null, "raman_active": true, "kinetic_energy": "O 100%"}, {"frequency_cm-1": 467, "symmetry": "Eu (⊥ c)", "relative_intensity": 100, "raman_active": false, "kinetic_energy": "O 81%, Rh 15%", "motion": "stretches Rh–O"}, {"frequency_cm-1": 474, "symmetry": "Eg", "relative_intensity": null, "raman_active": true, "kinetic_energy": "O 83%", "motion": "stretches Rh–O"}, {"frequency_cm-1": 528, "symmetry": "A2u (∥ c)", "relative_intensity": 4, "raman_active": false, "kinetic_energy": "O 88%", "motion": "stretches Rh–O"}, {"frequency_cm-1": 529, "symmetry": "A2g", "relative_intensity": null, "raman_active": false, "kinetic_energy": "O 91%", "motion": "stretches Rh–O and Te–O"}, {"frequency_cm-1": 538, "symmetry": "Eu (⊥ c)", "relative_intensity": 0, "raman_active": false, "kinetic_energy": "O 98%", "motion": "stretches Rh–O"}, {"frequency_cm-1": 542, "symmetry": "Eg", "relative_intensity": null, "raman_active": true, "kinetic_energy": "O 98%", "motion": "stretches Rh–O"}, {"frequency_cm-1": 544, "symmetry": "A1g", "relative_intensity": null, "raman_active": true, "kinetic_energy": "O 100%", "motion": "stretches Rh–O"}, {"frequency_cm-1": 547, "symmetry": "A1u", "relative_intensity": null, "raman_active": false, "kinetic_energy": "O 100%", "motion": "stretches Rh–O"}, {"frequency_cm-1": 558, "symmetry": "Eu (⊥ c)", "relative_intensity": 18, "raman_active": false, "kinetic_energy": "O 98%", "motion": "stretches Te–O"}, {"frequency_cm-1": 576, "symmetry": "Eg", "relative_intensity": null, "raman_active": true, "kinetic_energy": "O 98%", "motion": "stretches Te–O"}, {"frequency_cm-1": 576, "symmetry": "A2u (∥ c)", "relative_intensity": 49, "raman_active": false, "kinetic_energy": "O 78%", "motion": "stretches Te–O"}, {"frequency_cm-1": 635, "symmetry": "Eu (⊥ c)", "relative_intensity": 16, "raman_active": false, "kinetic_energy": "O 95%", "motion": "stretches Te–O"}, {"frequency_cm-1": 647, "symmetry": "Eg", "relative_intensity": null, "raman_active": true, "kinetic_energy": "O 95%", "motion": "stretches Te–O"}, {"frequency_cm-1": 685, "symmetry": "A1u", "relative_intensity": null, "raman_active": false, "kinetic_energy": "O 98%", "motion": "stretches Te–O"}, {"frequency_cm-1": 689, "symmetry": "A1g", "relative_intensity": null, "raman_active": true, "kinetic_energy": "O 100%", "motion": "stretches Te–O"}, {"frequency_cm-1": 700, "symmetry": "A2g", "relative_intensity": null, "raman_active": false, "kinetic_energy": "O 83%", "motion": "stretches Te–O"}]}, "structure": {"cell": {"a": 5.238, "c": 10.396}, "sites": [["La", "2b", 0, 0, 0], ["Rh", "2c", "1/3", "2/3", 0.25], ["Te", "2d", "2/3", "1/3", 0.25], ["O", "12i", 0.0135, 0.3723, 0.6457]], "relaxed_in": "r²SCAN", "starting_structure": "a calculated one from the Alexandria database"}, "ground_state": {"method": "r²SCAN", "program": "dft", "energy_above_hull_meV_per_atom": 0, "magnetic_order": "none"}, "notes_on_the_results": {"notes": ["The Born charges, as means over directions and each element's atoms, are 4.70 for La, 2.09 for Rh, 5.00 for Te and −1.96 for O. A line's dipole needn't follow from the mean Born charges, since their principal values run from 1.37 to 2.44 for Rh, from 3.53 to 5.74 for Te and from −2.71 to −0.93 for O."]}, "run_times": {"this_property": ["r²SCAN DFPT Γ-point phonons, permittivity and Born charges with their ground state (18 atoms, 75 k-points, further k-points of its own for the field's response): 36 s on 16 vCPUs (AMD EPYC)."]}}